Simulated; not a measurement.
{"formula": "Cs2RbSmF6", "space_group": "P2_1/c", "property": "band gap", "method": {"name": "HSE06, without phonons or spin–orbit coupling", "program": "our DFT code"}, "notes": ["Real 4f levels can lie within the gap, and absorb light below it.", "The remaining notes are on the crystal's structure and ground state.", "Sm is calculated as trivalent, with its 4f electrons held in the core, so their moment and levels are left out. Its PAW file is pslibrary's, regenerated with an added f projector that was set by agreement with VASP.", "Sm's empty 4f level may really lie below the conduction band, and narrow the gap."], "values": {"band_gap_eV": 8.41, "gap_type": "direct", "valence_top_at": "Γ", "conduction_bottom_at": "Γ", "least_direct_gap_eV": 8.41}, "structure": {"cell": {"a": 6.847, "b": 6.947, "c": 11.866, "beta": 125.23}, "sites": [["Cs", "4e", 0.2396, 0.0361, 0.7492], ["Rb", "2a", 0, 0, 0], ["Sm", "2d", 0.5, 0, 0.5], ["F", "4e", 0.2018, 0.1882, 0.4625], ["F", "4e", 0.2673, 0.7411, 0.4519], ["F", "4e", 0.3567, 0.0308, 0.2767]], "relaxed_in": "r²SCAN", "starting_structure": "a calculated one from the Alexandria database"}, "ground_state": {"method": "r²SCAN", "program": "our DFT code", "energy_above_hull_meV_per_atom": 8, "band_gap_eV": 7.17, "magnetic_order_without_4f_moments": "none"}, "notes_on_the_results": {"on_the_method": {"known_error": "In our tests on 19 halides to which it gave over 6 eV, HSE06 was 2 eV narrower than the measured gap on average."}}, "run_times": {"this_property": ["Our DFT code, HSE06 single point with band energies (20 atoms, 12 k-points, bands at 7 k-points): 5.9 min on 16 vCPUs (Intel Xeon)."]}}